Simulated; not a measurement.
{"formula": "AlF3", "space_group": "Cmcm", "property": "point defect", "of": {"defect": "S on F's site", "site": ["F", "16h", 0.1841, 0.1051, 0.5313]}, "method": {"name": "HSE06 supercell at one k-point, with the atoms held where r²SCAN left them after a search in PBEsol, and corrected for its size", "program": "VASP 6.6.1, with our DFT code for the band gap and the permittivities, and pydefect 0.10.1 for the correction", "known_error": "Only two deep acceptors' levels were checked, which were 0.06 and 0.13 eV deeper than measured."}, "notes": ["The remaining notes are on the crystal's structure and ground state.", "A real form can lie above another if it is made at high pressure or temperature. DFT can also misrank two forms, as r²SCAN puts rutile above anatase, and hcp Co above bcc.", "The gap of a halide in r²SCAN is typically 25 to 35% too narrow, by our tests."], "caution": "Some of these results are doubtful; see the notes after them.", "structure": {"cell": {"a": 6.927, "b": 11.936, "c": 7.083}, "sites": [["Al", "4a", 0, 0, 0], ["Al", "8d", 0.25, 0.25, 0], ["F", "4c", 0, 0.0274, 0.25], ["F", "8f", 0, 0.2861, 0.0355], ["F", "8g", 0.2223, 0.7269, 0.25], ["F", "16h", 0.1841, 0.1051, 0.5313]], "relaxed_in": "r²SCAN", "starting_structure": "a measured one from the Crystallography Open Database"}, "values": {"host_band_gap_eV": 10.26, "stable_charges": [3, 2, 1, 0, -1], "further_charges_may_be_stable": true, "transition_levels": [{"charges": "+3/+2", "above_valence_band_eV": 1.29, "below_conduction_band_eV": 8.97}, {"charges": "+2/+1", "above_valence_band_eV": 2.61, "below_conduction_band_eV": 7.65}, {"charges": "+1/0", "above_valence_band_eV": 3.47, "below_conduction_band_eV": 6.78}, {"charges": "0/-1", "above_valence_band_eV": 6.4, "below_conduction_band_eV": 3.85}]}, "ground_state": {"method": "r²SCAN", "program": "our DFT code", "energy_above_hull_meV_per_atom": 8, "magnetic_order": "none"}, "notes_on_the_results": {"notes": ["Charges from +3 to −1 were calculated, in a supercell of 72 atoms whose images lie 9.9 Å apart. There, at one mean-value k-point, away from Γ, VASP relaxed 16 defect structures with PBEsol, and then, with r²SCAN, the best at each charge that the defect held. A relaxation stops, often at its first step in the second functional, once it is predicted to gain under 4 meV more in the first or 8 meV in the second, and that gain is counted. One that runs out of steps may have up to 50 meV left. The size correction (after Kumagai and Oba) uses a static permittivity of 4.1 to 4.3 by axis. Of three sites it is on the one that is lowest at a charge of −1, by 0.18 and 0.70 eV in PBEsol. Its other charges were started only there, and on another site its levels may differ. Of the four sites that F has, only three were calculated.", "VASP then ran HSE06 on five of the defect's structures and on the perfect cell, with the atoms held. Those are the states that were stable in r²SCAN or might become so, and the hybrid hasn't tested any other charge. The valence-band top is the perfect cell's highest level, moved by r²SCAN's step from its k-point to the true top, and the gap of 10.3 eV is HSE06's by our DFT code.", "As the Fermi level rises through the gap, the defect's charge goes from +3 to +2, then +1, then 0, then −1. (+3/+2) lies 1.29 eV above the valence-band top and 8.97 eV below the conduction-band bottom. (+2/+1) lies 2.61 eV above the valence-band top and 7.65 eV below the conduction-band bottom. (+1/0) lies 3.47 eV above the valence-band top and 6.78 eV below the conduction-band bottom. (0/−1) lies 6.40 eV above the valence-band top and 3.85 eV below the conduction-band bottom.", "Counting from the valence-band top, the study from r²SCAN's energies, in the same gap, has (+3/+2) at 1.10 eV; (+2/+1) at 2.67 eV; (+1/0) at 3.29 eV; (0/−1) at 6.47 eV.", "At a charge of −1, it has 2 Al at 2.17 Å, where F had 2 Al at 1.80 Å, and lies 0.8 Å off the site. At a charge of 0, with one unpaired electron and 90% of the atoms' spin on one S, it has 2 Al at 2.30 Å and 3 F at 2.62 to 2.78 Å, where F had 2 Al at 1.80 Å and 3 F at 2.55 Å, and lies 0.8 Å off the site. At a charge of +1, it has 1 F at 1.77 Å, where F had 2 Al at 1.80 Å (of which 2 Al are now 2.44 to 2.47 Å away), and lies 1.0 Å off the site. At a charge of +2, with one unpaired electron and 85% of the atoms' spin on one S, it has 1 F at 1.71 Å, where F had 2 Al at 1.80 Å (of which 2 Al are now 3.05 to 3.16 Å away), and lies 1.8 Å off the site. At a charge of +3, it has 3 F at 1.70 to 2.02 Å, where F had 2 Al at 1.80 Å (of which 2 Al are now 2.86 to 3.33 Å away), and lies 1.7 Å off the site.", "No charge more positive than +3 was calculated, though it may reach one, so a level may be missing. Only the nearest neighbours are listed, so longer bonds may be left out.", "In the study in r²SCAN, the last hole at a charge of +3 is bound hardly more deeply, if at all, than one that traps itself in the perfect crystal, which gains 1.66 eV with its self-interaction avoided. So it may belong or pass to the host, and that charge may not be stable. HSE06 often makes so wide a gap too narrow, by a few tenths of an eV or, in the widest, by over 2 eV, so levels may lie further from one edge or both than is given, and one just inside the true gap may be missed.", "The remaining notes are on the crystal's structure and ground state.", "The crystal lies 8 meV per atom above another structure of this formula, a measured one (COD 1000467) in space group R-3c."]}, "run_times": {"this_property": ["Our DFT code, r²SCAN single point (24 atoms, 36 k-points): 9 s on 4 vCPUs (AMD EPYC).", "Our DFT code, HSE06 single point with band energies (24 atoms, 3×3×3 k-mesh, bands at 1 k-point): 30 s on 16 vCPUs (AMD EPYC).", "Our DFT code, r²SCAN single point with band energies (24 atoms, 84 k-points, bands at 4 k-points): 16 s on 4 vCPUs (AMD EPYC).", "Our DFT code, r²SCAN DFPT Γ-point phonons, permittivity and Born charges with their ground state (24 atoms, 36 k-points, further k-points of its own for the field's response): 34 s on 16 vCPUs (AMD EPYC).", "pydefect, finite-size charge corrections, 21 runs: 2 to 5 s each on 4 vCPUs (AMD EPYC), summing to 67 s.", "Its runs, timed or not, include those on the perfect crystal, and the semilocal search for the defect's structures."]}}